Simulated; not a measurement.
{"formula": "Pt3Zn2Al", "space_group": "P-3m1", "property": "orbital make-up of the electronic states", "method": {"name": "r²SCAN, with Löwdin's projections of the states", "program": "our DFT code", "known_error": "In our tests on 61 crystals, our DFT code and VASP agreed within 0.05 eV on a centre and 1 point on a share nine times in ten, but another choice of orbitals often changes a share by 10 to 60% of itself, and typically moves a centre by 0.1 eV, or by 0.3 for an early metal's d and 0.7 for a metal's p."}, "notes": ["Our DFT code projects the states on free atoms' orbitals, made orthogonal by Löwdin's method, and our own script averages over energy, so counts and shares are approximate.", "A shell's centre is the mean energy of the middle 80% of its filled states, over all its element's atoms, and its marks are the means around their 10% and 90% points. Its count includes its share of the bonds, so a formally empty shell has one too.", "In our tests against measurement (in arXiv:1505.05245 and arXiv:2007.11150), r²SCAN put the d states of Zn and Cd 1.6 to 3.2 eV too high.", "Energies are from the Fermi level, and states are counted down to −12 eV, or −17 for Zn 3d and Al 3p. A shell may have gaps between its marks, so its centre is a mean and needn't be a level. Weight in a distant band can pull a mark far out, and the centre too.", "Densities of states are of both spins, and are converged to about 5%, except beside narrow peaks and in dips. Those at the Fermi level are averaged over about 0.1 eV, so beside a steep edge they take in its tail.", "The rest of the states lies in shells that aren't named, such as most elements' outer s, or in no orbital, as between the atoms. Most metals' empty p shells aren't projected on, so their neighbours' counts and shares take in part of that weight.", "These states are calculated without spin–orbit coupling, which would split Pt 5d."], "caution": "The crystal's structure or ground state is in some doubt; see the notes after the results.", "values": {"filled_shells": {"Pt 5d": {"electrons_per_atom": 9.2, "centre_eV": -3.85, "lower_mark_eV": -6.5, "upper_mark_eV": -2.0}, "Zn 3d": {"electrons_per_atom": 10.0, "centre_eV": -7.74, "lower_mark_eV": -8.2, "upper_mark_eV": -6.5}, "Al 3p": {"electrons_per_atom": 2.5, "centre_eV": -4.93, "lower_mark_eV": -8.6, "upper_mark_eV": -1.0}}, "states_at_the_fermi_level_per_eV_per_atom": 0.39, "mean_states_per_eV_per_atom_in_ranges_from_the_fermi_level": {"−1.5 to 0 eV": 0.28, "−0.3 to 0 eV": 0.44, "0 to 0.3 eV": 0.35, "0 to 1.5 eV": 0.29}, "shares_at_the_fermi_level_percent": {"Pt 5d": 48, "Al 3p": 16, "Zn 3d": 1, "the rest": 35}, "states_at_the_fermi_level_per_eV_per_atom_of_its_element": {"Pt 5d": 0.38, "Zn 3d": 0.009, "Al 3p": 0.38}}, "structure": {"cell": {"a": 4.313, "c": 5.3}, "sites": [["Pt", "1a", 0, 0, 0], ["Pt", "2d", "1/3", "2/3", 0.3456], ["Zn", "2d", "1/3", "2/3", 0.8435], ["Al", "1b", 0, 0, 0.5]], "relaxed_in": "r²SCAN", "starting_structure": "a calculated one from the Alexandria database"}, "ground_state": {"method": "r²SCAN", "program": "our DFT code", "energy_above_hull_meV_per_atom": 65, "magnetic_order": "none"}, "notes_on_the_results": {"notes": ["Within 1.5 eV of the Fermi level the density of states, per eV and atom and averaged over about 0.1 eV, is highest (0.59) at −0.35 eV. It stays above half of that from −0.53 to +0.62 eV. Within 1.5 eV of the Fermi level it is lowest (0.12) at −0.95 eV.", "The remaining notes are on the crystal's structure and ground state.", "Another structure of this formula, one from Alexandria in space group Cmmm, lies 61 meV per atom below the crystal."]}, "run_times": {"this_property": ["Our DFT code, r²SCAN single point with density of states (6 atoms, 700 k-points, 4,212-point k-mesh for the density of states): 11 s on 16 vCPUs (Intel Xeon)."]}}